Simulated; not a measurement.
{"formula": "Li4ScIn3Si8O24", "space_group": "P2", "property": "electric field gradients and quadrupole couplings", "method": {"name": "r²SCAN", "program": "dft", "known_error": "In our tests on 74 crystals, 83 quadrupole couplings of various elements lay typically 10% from the measured ones, and within 25% four times in five, though small ones can be far off."}, "notes": ["The gradients are for atoms at rest. Vzz is the tensor's principal value of largest size. A coupling is the size of eQVzz/h, for the isotope's tabulated quadrupole moment Q (Stone, IAEA, INDC(NDS)-0833, 2021). A site's number counts its element's sites in the structure's order.", "Spin–orbit coupling is left out, which can move the gradients at and beside In. In our tests it moved some heavy elements' by next to nothing, and Bi's in Bi₂Se₃ by over half.", "The remaining notes are on the crystal's structure and ground state.", "The gap in r²SCAN is typically 20 to 30% too narrow, by our tests."], "caution": "Some of these results are doubtful; see the notes after them.", "values": {"sites": {"Li1": {"Vzz_1e21_V_per_m2": -0.22, "asymmetry": 0.12, "isotope": "7Li", "quadrupole_coupling_size_MHz": 0.217, "highest_NQR_line_MHz": 0.109}, "Li2": {"Vzz_1e21_V_per_m2": -0.24, "asymmetry": 0.13, "isotope": "7Li", "quadrupole_coupling_size_MHz": 0.23, "highest_NQR_line_MHz": 0.115}, "Li3": {"Vzz_1e21_V_per_m2": -0.194, "asymmetry": 0.3, "isotope": "7Li", "quadrupole_coupling_size_MHz": 0.188, "highest_NQR_line_MHz": 0.095}, "Li4": {"Vzz_1e21_V_per_m2": -0.24, "asymmetry": 0.15, "isotope": "7Li", "quadrupole_coupling_size_MHz": 0.233, "highest_NQR_line_MHz": 0.117}, "Sc": {"Vzz_1e21_V_per_m2": 1.38, "asymmetry": 0.92, "isotope": "45Sc", "quadrupole_coupling_size_MHz": 7.36, "highest_NQR_line_MHz": 1.43}, "In1": {"Vzz_1e21_V_per_m2": -2.96, "asymmetry": 0.55, "Vzz_axis": "at 54° to its shortest bond (to O)", "isotope": "115In", "quadrupole_coupling_size_MHz": 55.3, "highest_NQR_line_MHz": 8.99}, "In2": {"Vzz_1e21_V_per_m2": -3.1, "asymmetry": 0.68, "Vzz_axis": "along a", "isotope": "115In", "quadrupole_coupling_size_MHz": 57.9, "highest_NQR_line_MHz": 9.29}, "In3": {"Vzz_1e21_V_per_m2": -3.03, "asymmetry": 0.37, "Vzz_axis": "along a", "isotope": "115In", "quadrupole_coupling_size_MHz": 56.6, "highest_NQR_line_MHz": 9.32}, "Si1": {"Vzz_1e21_V_per_m2": -2.48, "asymmetry": 0.62}, "Si2": {"Vzz_1e21_V_per_m2": -2.56, "asymmetry": 0.51}, "Si3": {"Vzz_1e21_V_per_m2": -2.71, "asymmetry": 0.49}, "Si4": {"Vzz_1e21_V_per_m2": -2.69, "asymmetry": 0.5}, "O1": {"Vzz_1e21_V_per_m2": 9.08, "asymmetry": 0.09, "isotope": "17O", "quadrupole_coupling_size_MHz": 5.62, "highest_NQR_line_MHz": 1.68}, "O2": {"Vzz_1e21_V_per_m2": 9.03, "asymmetry": 0.15, "isotope": "17O", "quadrupole_coupling_size_MHz": 5.59, "highest_NQR_line_MHz": 1.67}, "O3": {"Vzz_1e21_V_per_m2": 5.14, "asymmetry": 0.83, "isotope": "17O", "quadrupole_coupling_size_MHz": 3.18, "highest_NQR_line_MHz": 0.865}, "O4": {"Vzz_1e21_V_per_m2": -5.5, "asymmetry": 0.79, "isotope": "17O", "quadrupole_coupling_size_MHz": 3.4, "highest_NQR_line_MHz": 0.931}, "O5": {"Vzz_1e21_V_per_m2": 4.96, "asymmetry": 0.34, "isotope": "17O", "quadrupole_coupling_size_MHz": 3.07, "highest_NQR_line_MHz": 0.901}, "O6": {"Vzz_1e21_V_per_m2": 6.88, "asymmetry": 0.3, "isotope": "17O", "quadrupole_coupling_size_MHz": 4.26, "highest_NQR_line_MHz": 1.26}, "O7": {"Vzz_1e21_V_per_m2": 6.98, "asymmetry": 0.27, "isotope": "17O", "quadrupole_coupling_size_MHz": 4.32, "highest_NQR_line_MHz": 1.28}, "O8": {"Vzz_1e21_V_per_m2": 6.97, "asymmetry": 0.29, "isotope": "17O", "quadrupole_coupling_size_MHz": 4.31, "highest_NQR_line_MHz": 1.27}, "O9": {"Vzz_1e21_V_per_m2": 5.05, "asymmetry": 0.8, "isotope": "17O", "quadrupole_coupling_size_MHz": 3.12, "highest_NQR_line_MHz": 0.853}, "O10": {"Vzz_1e21_V_per_m2": -5.42, "asymmetry": 0.82, "isotope": "17O", "quadrupole_coupling_size_MHz": 3.35, "highest_NQR_line_MHz": 0.913}, "O11": {"Vzz_1e21_V_per_m2": 9.13, "asymmetry": 0.08, "isotope": "17O", "quadrupole_coupling_size_MHz": 5.65, "highest_NQR_line_MHz": 1.69}, "O12": {"Vzz_1e21_V_per_m2": 9.08, "asymmetry": 0.12, "isotope": "17O", "quadrupole_coupling_size_MHz": 5.62, "highest_NQR_line_MHz": 1.68}}}, "structure": {"cell": {"a": 5.382, "b": 9.079, "c": 9.386, "beta": 102.01}, "sites": [["Li", "1a", 0, 0, 0], ["Li", "1b", 0, 0.016, 0.5], ["Li", "1c", 0.5, 0.518, 0], ["Li", "1d", 0.5, 0.5044, 0.5], ["Sc", "1a", 0, 0.6504, 0], ["In", "1b", 0, 0.3686, 0.5], ["In", "1c", 0.5, 0.8659, 0], ["In", "1d", 0.5, 0.1523, 0.5], ["Si", "2e", 0.2281, 0.3463, 0.1976], ["Si", "2e", 0.2267, 0.6753, 0.6985], ["Si", "2e", 0.2719, 0.8452, 0.301], ["Si", "2e", 0.2713, 0.175, 0.8022], ["O", "2e", 0.057, 0.2776, 0.8538], ["O", "2e", 0.061, 0.7409, 0.355], ["O", "2e", 0.2072, 0.8401, 0.1222], ["O", "2e", 0.209, 0.1769, 0.6228], ["O", "2e", 0.2325, 0.5056, 0.1242], ["O", "2e", 0.247, 0.5167, 0.6278], ["O", "2e", 0.254, 1.0043, 0.3714], ["O", "2e", 0.2563, 0.0162, 0.873], ["O", "2e", 0.2842, 0.6755, 0.8776], ["O", "2e", 0.2915, 0.3451, 0.3767], ["O", "2e", 0.4437, 0.2449, 0.1456], ["O", "2e", 0.4394, 0.7804, 0.6475]], "relaxed_in": "r²SCAN", "starting_structure": "a calculated one from the Materials Project"}, "ground_state": {"method": "r²SCAN", "program": "dft", "energy_above_hull_meV_per_atom": 1, "magnetic_order": "none"}, "notes_on_the_results": {"notes": ["By Löwdin's projections, In1's p orbital along the axis of Vzz holds 0.40 electrons, and the two across it 0.37 each on average; In2's p orbital along the axis of Vzz holds 0.41 electrons, and the two across it 0.38 each on average; In3's p orbital along the axis of Vzz holds 0.40 electrons, and the two across it 0.37 each on average. These counts move charge from anions to cations, so they compare only between sites with like neighbours, and to about 0.03 electron. In our tests an imbalance of under 0.2 electron followed the gradient poorly.", "Where the asymmetry is near 1, Vzz's sign and axis say little."]}, "run_times": {"this_property": ["r²SCAN single point with electric field gradients (40 atoms, 84 k-points): 23 s on 16 vCPUs (Intel Xeon).", "r²SCAN single point (40 atoms, 84 k-points): 52 s on 16 vCPUs (Intel Xeon).", "Together these used 20 vCPU-minutes."]}}